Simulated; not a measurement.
{"formula": "Cu2HgSnTe4", "space_group": "I-42m", "property": "pair of antisites", "of": {"defect": "Cu and Hg on each other's sites", "charge": 0}, "method": {"name": "r²SCAN+rVV10 supercell, relaxed in a fixed cell", "program": "dft", "known_error": "It wasn't checked against measurement; in seven tests a larger cell changed it by up to 0.34 eV, and may change it by more where the two atoms aren't neighbours or leave their sites."}, "notes": ["Two nearby atoms of unlike elements, from among Cu, Hg, Sn and Te, were exchanged in a supercell of 48 atoms that repeats every 11.6 Å, and all atoms were relaxed in the fixed cell.", "The values leave out spin–orbit coupling.", "The remaining notes are on the crystal's structure and ground state.", "r²SCAN+rVV10 puts Cu's and Ag's filled d levels too high, so such a compound's gap is typically 0.6 to 1.1 eV too narrow, and can close."], "values": {"energy_to_exchange_two_nearby_atoms_eV": 0.17}, "structure": {"cell": {"a": 6.22, "c": 12.295}, "sites": [["Cu", "4d", 0, 0.5, 0.25], ["Hg", "2a", 0, 0, 0], ["Sn", "2b", 0, 0, 0.5], ["Te", "8i", 0.2476, 0.2476, 0.3574]], "relaxed_in": "r²SCAN+rVV10", "starting_structure": "a calculated one from the Materials Project"}, "ground_state": {"method": "r²SCAN+rVV10", "program": "dft", "energy_above_hull_meV_per_atom": 2, "magnetic_order": "none"}, "notes_on_the_results": {"notes": ["The cheapest pair that stays exchanged is Cu–Hg (4.37 Å), whose exchange takes 0.17 eV.", "The mean distance to the atoms that were nearest to each site goes from 2.57 to 2.82 Å with Hg on Cu's site (4 Te) and from 2.83 to 2.58 Å with Cu on Hg's site (4 Te).", "A learned potential (PET-OMat) gave DFT its first guesses, and found no other low minimum by pushing the atoms around this pair, leaving aside any in which it goes back. Also relaxed: Hg–Sn (4.40 Å), 0.54 eV higher; Cu–Sn (4.37 Å), 1.05 eV higher; Cu–Te (5.07 Å), 3.08 eV higher; Cu–Te (5.11 Å), 3.57 eV higher; Cu–Te (5.30 Å), 3.87 eV higher. Part of that comparison is only on the relaxation's coarser k-points. Cu–Te (2.57 Å) doesn't count, since on relaxing one of the two atoms goes back to its own site. Further pairs were relaxed only with that potential, which puts Sn–Te (2.80 Å) and Hg–Te (2.83 Å) higher, though it can misrank them."]}, "run_times": {"this_property": ["The learned potential PET-OMat, relaxations of a supercell with an antisite pair, 2 runs (48 atoms): 37 s (6 defect positions) and 49 s (3 defect positions) on 16 vCPUs (AMD EPYC).", "r²SCAN+rVV10 relaxation in a fixed cell, 11 runs (48 atoms, 12 k-points): from 80 s (5 steps) to 6.7 min (29 steps) on 16 vCPUs (AMD EPYC), summing to 28 min.", "r²SCAN+rVV10 single point, 21 runs: from 59 s (8 atoms, 720 k-points) to 6.4 min (48 atoms, 120 k-points) on 16 vCPUs (AMD EPYC), summing to 43 min.", "r²SCAN+rVV10 single point (8 atoms, 72 k-points): 27 s on 4 vCPUs (AMD EPYC).", "Together these used 19 vCPU-hours.", "Its runs, timed or not, include those on the perfect crystal."]}}